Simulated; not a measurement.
{"formula": "Ca2(SO4)2·H2O", "space_group": "C2", "property": "electric field gradients and quadrupole couplings", "method": {"name": "r²SCAN", "program": "dft", "known_error": "In our tests on 74 crystals, 83 quadrupole couplings of various elements lay typically 10% from the measured ones, and within 25% four times in five, though small ones can be far off."}, "notes": ["The gradients are for atoms at rest. Vzz is the tensor's principal value of largest size. A coupling is the size of eQVzz/h, for the isotope's tabulated quadrupole moment Q (Stone, IAEA, INDC(NDS)-0833, 2021). A site's number counts its element's sites in the structure's order.", "Our tests had no ²H. Where water or a CH₃, NH₃ or NH₄ group turns, a measured coupling is an average, and can be far smaller.", "The remaining notes are on the crystal's structure and ground state.", "The gap in r²SCAN is typically 20 to 30% too narrow, by our tests."], "caution": "The crystal's structure or ground state is in some doubt; see the notes after the results.", "values": {"sites": {"Ca1": {"Vzz_1e21_V_per_m2": 2.63, "asymmetry": 0.35, "isotope": "43Ca", "quadrupole_coupling_size_MHz": 2.6, "highest_NQR_line_MHz": 0.55}, "Ca2": {"Vzz_1e21_V_per_m2": -2.46, "asymmetry": 0.22, "isotope": "43Ca", "quadrupole_coupling_size_MHz": 2.42, "highest_NQR_line_MHz": 0.517}, "Ca3": {"Vzz_1e21_V_per_m2": 2.5, "asymmetry": 0.25, "isotope": "43Ca", "quadrupole_coupling_size_MHz": 2.46, "highest_NQR_line_MHz": 0.525}, "Ca4": {"Vzz_1e21_V_per_m2": -1.81, "asymmetry": 0.26, "isotope": "43Ca", "quadrupole_coupling_size_MHz": 1.79, "highest_NQR_line_MHz": 0.381}, "H1": {"Vzz_1e21_V_per_m2": 4.21, "asymmetry": 0.12, "isotope": "2H", "quadrupole_coupling_size_MHz": 0.291, "highest_NQR_line_MHz": 0.227}, "H2": {"Vzz_1e21_V_per_m2": 4.05, "asymmetry": 0.12, "isotope": "2H", "quadrupole_coupling_size_MHz": 0.28, "highest_NQR_line_MHz": 0.218}, "H3": {"Vzz_1e21_V_per_m2": 3.99, "asymmetry": 0.13, "isotope": "2H", "quadrupole_coupling_size_MHz": 0.276, "highest_NQR_line_MHz": 0.216}, "S1": {"Vzz_1e21_V_per_m2": -0.62, "asymmetry": 0.69, "isotope": "33S", "quadrupole_coupling_size_MHz": 1.04, "highest_NQR_line_MHz": 0.562}, "S2": {"Vzz_1e21_V_per_m2": 0.68, "asymmetry": 0.38, "isotope": "33S", "quadrupole_coupling_size_MHz": 1.15, "highest_NQR_line_MHz": 0.587}, "S3": {"Vzz_1e21_V_per_m2": 0.67, "asymmetry": 0.21, "isotope": "33S", "quadrupole_coupling_size_MHz": 1.12, "highest_NQR_line_MHz": 0.566}, "O1": {"Vzz_1e21_V_per_m2": -15.7, "asymmetry": 0.74, "Vzz_axis": "at 90° to the line to its nearest atom, an H", "isotope": "17O", "quadrupole_coupling_size_MHz": 9.71, "highest_NQR_line_MHz": 2.68}, "O2": {"Vzz_1e21_V_per_m2": 13.3, "asymmetry": 0.08, "Vzz_axis": "towards a neighbouring S", "isotope": "17O", "quadrupole_coupling_size_MHz": 8.25, "highest_NQR_line_MHz": 2.47}, "O3": {"Vzz_1e21_V_per_m2": 13.2, "asymmetry": 0.14, "Vzz_axis": "towards a neighbouring S", "isotope": "17O", "quadrupole_coupling_size_MHz": 8.19, "highest_NQR_line_MHz": 2.45}, "O4": {"Vzz_1e21_V_per_m2": 13.3, "asymmetry": 0.08, "Vzz_axis": "towards a neighbouring S", "isotope": "17O", "quadrupole_coupling_size_MHz": 8.24, "highest_NQR_line_MHz": 2.47}, "O5": {"Vzz_1e21_V_per_m2": 13.1, "asymmetry": 0.06, "Vzz_axis": "towards a neighbouring S", "isotope": "17O", "quadrupole_coupling_size_MHz": 8.1, "highest_NQR_line_MHz": 2.43}, "O6": {"Vzz_1e21_V_per_m2": 13.3, "asymmetry": 0.04, "Vzz_axis": "towards a neighbouring S", "isotope": "17O", "quadrupole_coupling_size_MHz": 8.24, "highest_NQR_line_MHz": 2.47}, "O7": {"Vzz_1e21_V_per_m2": 13.3, "asymmetry": 0.07, "Vzz_axis": "towards a neighbouring S", "isotope": "17O", "quadrupole_coupling_size_MHz": 8.21, "highest_NQR_line_MHz": 2.46}, "O8": {"Vzz_1e21_V_per_m2": -15.2, "asymmetry": 0.76, "Vzz_axis": "at 89° to the line to its nearest atom, an H", "isotope": "17O", "quadrupole_coupling_size_MHz": 9.43, "highest_NQR_line_MHz": 2.6}, "O9": {"Vzz_1e21_V_per_m2": 13.1, "asymmetry": 0.07, "Vzz_axis": "towards a neighbouring S", "isotope": "17O", "quadrupole_coupling_size_MHz": 8.13, "highest_NQR_line_MHz": 2.44}, "O10": {"Vzz_1e21_V_per_m2": 13.3, "asymmetry": 0.1, "Vzz_axis": "towards a neighbouring S", "isotope": "17O", "quadrupole_coupling_size_MHz": 8.24, "highest_NQR_line_MHz": 2.47}, "O11": {"Vzz_1e21_V_per_m2": 13.2, "asymmetry": 0.07, "Vzz_axis": "towards a neighbouring S", "isotope": "17O", "quadrupole_coupling_size_MHz": 8.18, "highest_NQR_line_MHz": 2.45}, "O12": {"Vzz_1e21_V_per_m2": 13.1, "asymmetry": 0.07, "Vzz_axis": "towards a neighbouring S", "isotope": "17O", "quadrupole_coupling_size_MHz": 8.14, "highest_NQR_line_MHz": 2.44}, "O13": {"Vzz_1e21_V_per_m2": 13.2, "asymmetry": 0.07, "Vzz_axis": "towards a neighbouring S", "isotope": "17O", "quadrupole_coupling_size_MHz": 8.18, "highest_NQR_line_MHz": 2.45}, "O14": {"Vzz_1e21_V_per_m2": 13.2, "asymmetry": 0.09, "Vzz_axis": "towards a neighbouring S", "isotope": "17O", "quadrupole_coupling_size_MHz": 8.2, "highest_NQR_line_MHz": 2.46}}}, "structure": {"cell": {"a": 17.414, "b": 6.92, "c": 12.015, "beta": 133.45}, "sites": [["Ca", "2a", 0, 0, 0], ["Ca", "2b", 0, 0.5064, 0.5], ["Ca", "4c", 0.1623, 0.1624, 0.4455], ["Ca", "4c", 0.1644, 0.7091, 0.9285], ["H", "4c", 0.0285, 0.4258, 0.085], ["H", "4c", 0.1753, 0.0158, 0.7008], ["H", "4c", 0.2363, 0.8765, 0.6838], ["S", "4c", 0.0795, 0.6703, 0.3047], ["S", "4c", 0.0862, 0.1908, 0.8098], ["S", "4c", 0.2472, 0.5054, 0.7465], ["O", "2a", 0, 0.3419, 0], ["O", "4c", 0.0128, 0.1099, 0.8198], ["O", "4c", 0.0089, 0.7161, 0.139], ["O", "4c", 0.0113, 0.6754, 0.3375], ["O", "4c", 0.0219, 0.2452, 0.6484], ["O", "4c", 0.128, 0.4794, 0.3361], ["O", "4c", 0.1475, 0.3554, 0.9151], ["O", "4c", 0.1924, -0.009, 0.6408], ["O", "4c", 0.1658, 0.0406, 0.8569], ["O", "4c", 0.1653, 0.8145, 0.4003], ["O", "4c", 0.1704, 0.3894, 0.6066], ["O", "4c", 0.1876, 0.1273, 0.2629], ["O", "4c", 0.179, 0.8811, 0.116], ["O", "4c", 0.1835, 0.6282, 0.7586]], "relaxed_in": "r²SCAN", "starting_structure": "a measured one from the Crystallography Open Database"}, "ground_state": {"method": "r²SCAN", "program": "dft", "energy_above_hull_meV_per_atom": 9, "magnetic_order": "none"}, "notes_on_the_results": {"notes": ["By Löwdin's projections, O1's p orbital along the axis of Vzz holds 1.95 electrons, and the two across it 1.55 each on average; O2's p orbital along the axis of Vzz holds 1.45 electrons, and the two across it 1.78 each on average; O8's p orbital along the axis of Vzz holds 1.95 electrons, and the two across it 1.56 each on average. These counts move charge from anions to cations, so they compare only between sites with like neighbours, and to about 0.03 electron. In our tests such counts followed large changes of a gradient, but not always those of about 10%.", "The remaining notes are on the crystal's structure and ground state.", "The crystal's relaxation moved far from the starting structure."]}, "run_times": {"this_property": ["r²SCAN single point with electric field gradients (45 atoms, 81 k-points): 23 s on 16 vCPUs (AMD EPYC).", "r²SCAN single point (45 atoms, 81 k-points): 41 s on 16 vCPUs (AMD EPYC).", "Together these used 17 vCPU-minutes."]}}